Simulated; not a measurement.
{"formula": "Nb3Si", "space_group": "P4_2/n", "property": "orbital make-up of the electronic states", "method": {"name": "r²SCAN, with Löwdin's projections of the states", "program": "our DFT code", "known_error": "In our tests on 61 crystals, our DFT code and VASP agreed within 0.05 eV on a centre and 1 point on a share nine times in ten, but another choice of orbitals often changes a share by 10 to 60% of itself, and typically moves a centre by 0.1 eV, or by 0.3 for an early metal's d and 0.7 for a metal's p."}, "notes": ["Our DFT code projects the states on free atoms' orbitals, made orthogonal by Löwdin's method, and our own script averages over energy, so counts and shares are approximate.", "A shell's centre is the mean energy of the middle 80% of its filled states, over all its element's atoms, and its marks are the means around their 10% and 90% points. Its count includes its share of the bonds, so a formally empty shell has one too.", "Energies are from the Fermi level, and states are counted down to −17 eV. A shell may have gaps between its marks, so its centre is a mean and needn't be a level. Weight in a distant band can pull a mark far out, and the centre too.", "Densities of states are of both spins, and are converged to about 5%, except beside narrow peaks and in dips. Those at the Fermi level are averaged over about 0.1 eV, so beside a steep edge they take in its tail.", "The rest of the states lies in shells that aren't named, such as most elements' outer s, or in no orbital, as between the atoms. Most metals' empty p shells aren't projected on, so their neighbours' counts and shares take in part of that weight."], "structure": {"origin_choice": 2, "cell": {"a": 10.227, "c": 5.206}, "sites": [["Nb", "8g", 0.0363, 0.5602, 0.2351], ["Nb", "8g", 0.1042, 0.2336, 0.0239], ["Nb", "8g", 0.153, 0.6652, 0.7158], ["Si", "8g", 0.0443, 0.2217, 0.5303]], "relaxed_in": "r²SCAN", "starting_structure": "a measured one from the Crystallography Open Database"}, "values": {"filled_shells": {"Nb 4d": {"electrons_per_atom": 4.2, "centre_eV": -2.06, "lower_mark_eV": -4.7, "upper_mark_eV": -0.5}, "Si 3p": {"electrons_per_atom": 2.9, "centre_eV": -3.39, "lower_mark_eV": -5.0, "upper_mark_eV": -1.4}}, "states_at_the_fermi_level_per_eV_per_atom": 0.6, "mean_states_per_eV_per_atom_in_ranges_from_the_fermi_level": {"−1.5 to 0 eV": 0.88, "−0.3 to 0 eV": 0.69, "0 to 0.3 eV": 0.61, "0 to 1.5 eV": 0.65}, "shares_at_the_fermi_level_percent": {"Nb 4d": 85, "Si 3p": 4, "the rest": 11}, "states_at_the_fermi_level_per_eV_per_atom_of_its_element": {"Nb 4d": 0.68, "Si 3p": 0.1}}, "ground_state": {"method": "r²SCAN", "program": "our DFT code", "energy_above_hull_meV_per_atom": 11, "magnetic_order": "none"}, "notes_on_the_results": {"notes": ["Within 1.5 eV of the Fermi level the density of states, per eV and atom and averaged over about 0.1 eV, is highest (1.12) at the lower end of that range. Within 1.5 eV of the Fermi level it is lowest (0.54) at +0.65 eV."]}, "run_times": {"this_property": ["Our DFT code, r²SCAN single point with density of states (32 atoms, 112 k-points, 637-point k-mesh for the density of states): 2.2 min on 16 vCPUs (Intel Xeon)."]}}